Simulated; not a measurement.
{"formula": "La2UN4", "space_group": "Pbam", "property": "refractive index and optical absorption", "method": {"name": "r²SCAN by independent particles, moved to HSE06's gap, without excitons, local fields, phonons or spin–orbit coupling", "program": "dft", "known_error": "In our tests on 54 crystals with direct gaps over 1.2 eV, it missed the refractive index measured below the gap by 3% on average, while Abbe numbers were about a quarter too high, and absorption near the edge was often only half the measured."}, "notes": ["The onsets share the error of HSE06's gap. In our three tests on gaps that end in an empty f level, HSE06 without spin–orbit coupling lay 0 to 1.1 eV above the measured optical gap.", "Coordinates of k are in the reciprocal axes of the conventional cell.", "The remaining notes are on the crystal's structure and ground state.", "In our tests against measurement, r²SCAN bound U₂N₃ too strongly, by 0.12 to 0.15 eV per atom, though it had UN's formation energy right.", "The gap in r²SCAN is typically 20 to 30% too narrow, by our tests.", "With spin–orbit coupling a gap in r²SCAN is usually too narrow, so it needn't be nearer the real one than the gap without."], "caution": "Some of these results are doubtful; see the notes after them.", "structure": {"cell": {"a": 6.101, "b": 10.263, "c": 3.622}, "sites": [["La", "4g", 0.0622, 0.3235, 0], ["U", "2b", 0, 0, 0.5], ["N", "4g", 0.2204, 0.0434, 0], ["N", "4h", 0.1373, 0.8168, 0.5]], "relaxed_in": "r²SCAN", "starting_structure": "a calculated one from the Alexandria database"}, "values": {"refractive_index_at_long_wavelengths": 2.78, "electronic_permittivity": 7.73, "refractive_index_at_589_nm": 3.01, "refractive_index_at_589_nm_by_polarisation": {"along a": 2.98, "along b": 3.02, "along c": 3.04}, "birefringence_at_long_wavelengths": 0.04, "birefringence_at_589_nm": 0.064, "abbe_number": null, "onset_of_direct_absorption_at_1_per_μm_eV": 2.75, "onset_above_band_gap_eV": 0.51, "onset_of_direct_absorption_at_10_per_μm_eV": 2.98, "direct_absorption_at_589_nm_per_μm": 0, "efficiency_of_an_ideal_solar_cell_0.5_μm_thick_by_direct_absorption_percent": 6.3}, "ground_state": {"method": "r²SCAN", "program": "dft", "energy_above_hull_meV_per_atom": 0, "magnetic_order": "none"}, "notes_on_the_results": {"notes": ["Every transition is moved up by 0.95 eV, which makes the least direct gap 2.72 eV, as in HSE06. The band gap in HSE06 is 2.24 eV, and without phonons nothing is absorbed between the two.", "The transition across r²SCAN's least direct gap, at a point near k = (0, 0, 0.46), is weak: its Kane energy 2|p|²/m is 0.07 eV, as a mean over polarisations (0.00 along a, 0.00 along b and 0.21 along c). The first transition at that point whose mean Kane energy is 1 eV or more lies 1.00 eV higher.", "The polarisations' onsets lie close together: their spread, from where one reaches 1 per μm to where all do, is 0.05 eV.", "Up to 10 eV, the mean ε₂, smoothed by 0.1 eV, has peaks of 8.5 at 5.3 eV and 7.1 at 6.8 eV.", "The mean index rises by 0.2554 from 656 to 486 nm, for an Abbe number of 7.9, which doesn't count, since the crystal absorbs at or near those wavelengths.", "Sunlight (AM1.5G) offers 10.0 mA/cm² above the band gap of 2.24 eV, of which a film 500 nm thick on a mirror, with no reflection at its front, absorbs 3.6 by direct transitions. With only the radiative loss of a perfect absorber with that gap, a film's efficiency would be 6.3%. With so indirect a gap a real film also absorbs with a phonon's help, as silicon does, and could be far more efficient.", "With an empty 5f shell, the real absorption can begin far under HSE06's gap. UO₃'s begins about 1 eV under it (Wei et al., Chem. Sci. 16, 6744, 2025), and uranyl salts absorb from 2.5 eV (Skrodzki et al., Sci. Rep. 8, 11629, 2018), though our HSE06 gives UO₂F₂ a gap of 5.0 eV. If p, d or f levels of uranium form a band edge, spin–orbit coupling mixes them, which can brighten a weak or forbidden transition, though not one that parity forbids. r²SCAN misplaces the f levels of La and uranium, so the transitions from or to them are unreliable.", "Spin–orbit coupling, which is left out, narrows the least direct gap by 0.23 eV, and may move the onsets by as much."]}, "run_times": {"this_property": ["HSE06 single point with band energies (14 atoms, 72 k-points, bands at 9 k-points): 4.1 min on 16 vCPUs (AMD EPYC).", "r²SCAN single point with independent-particle optics (14 atoms, 72 k-points, 175 bands, k·p interpolation between the k-points): 98 s on 4 vCPUs (AMD EPYC).", "r²SCAN single point with independent-particle optics (14 atoms, 72 k-points, 1 k-point for the optics, 94 empty bands): 28 s on 4 vCPUs (AMD EPYC).", "Together these used 74 vCPU-minutes."]}}